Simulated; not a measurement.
{"formula": "V2(PO4)3", "space_group": "P-1", "property": "orbital make-up of the electronic states", "method": {"name": "r²SCAN+U (U = 1 eV on V), with Löwdin's projections of the states", "program": "our DFT code", "known_error": "In our tests on eleven compounds of Cr to Ni, VASP's U, which acts on other orbitals than our DFT code's, gave the d states 1 to 9 points more of the valence edge, in one made the lowest empty state another band's, and moved the d states' centre up by up to 0.4 eV and the anion's p down by up to 0.6 in the five where those were compared, while another choice of orbitals often changes a share by 10 to 60% of itself."}, "notes": ["Our DFT code projects the states on free atoms' orbitals, made orthogonal by Löwdin's method, and our own script averages over energy, so counts and shares are approximate.", "A shell's centre is the mean energy of the middle 80% of its filled states, over all its element's atoms, and its marks are the means around their 10% and 90% points. Its count includes its share of the bonds, so a formally empty shell has one too.", "What a shell has below the lowest energy that is counted, as in the 2s bands of N, O and F, is left out, so its count can be short.", "Energies are from the valence-band top, and states are counted down to −12 eV. A shell may have gaps between its marks, so its centre is a mean and needn't be a level. Weight in a distant band can pull a mark far out, and the centre too.", "The U lowers the filled states of the shell that it acts on and raises the empty ones, so these figures depend on its size.", "The shares of the highest filled and the lowest empty state are means over any states that are degenerate with them. Those within 0.3 eV can differ, since a flatter band nearby can outweigh that state.", "The rest of the states lies in shells that aren't named, such as most elements' outer s, or in no orbital, as between the atoms. Most metals' empty p shells aren't projected on, so their neighbours' counts and shares take in part of that weight.", "The remaining notes are on the crystal's structure and ground state.", "r²SCAN+U can choose the wrong magnetic order, or give one to a crystal that really has none.", "A U can give moments to a compound with one d electron that really has none, as it does the metal SrVO₃, and VO₂, whose ions really pair."], "caution": "The crystal's structure or ground state is in some doubt; see the notes after the results.", "structure": {"cell": {"a": 8.286, "b": 8.318, "c": 8.601, "alpha": 61.39, "beta": 61.51, "gamma": 60.27}, "sites": [["V", "2i", 0.1398, 0.1332, 0.0838], ["V", "2i", 0.354, 0.3627, 0.4272], ["P", "2i", 0.0235, 0.4673, 0.2538], ["P", "2i", 0.2489, 0.9702, 0.7509], ["P", "2i", 0.4685, 0.7507, 0.2512], ["O", "2i", 0.0088, 0.3637, 0.9224], ["O", "2i", 0.0917, 0.9044, 0.7714], ["O", "2i", 0.0992, 0.2741, 0.2171], ["O", "2i", 0.1618, 0.5298, 0.5807], ["O", "2i", 0.1871, 0.4676, 0.2918], ["O", "2i", 0.1932, 0.992, 0.9402], ["O", "2i", 0.2315, 0.1653, 0.5984], ["O", "2i", 0.2684, 0.9107, 0.235], ["O", "2i", 0.3736, 0.1846, 0.9252], ["O", "2i", 0.4476, 0.813, 0.716], ["O", "2i", 0.4763, 0.5585, 0.265], ["O", "2i", 0.4882, 0.7436, 0.4227]], "relaxed_in": "r²SCAN+U (U = 1 eV on V)", "starting_structure": "a calculated one from the Alexandria database"}, "values": {"filled_shells": {"V 3d": {"electrons_per_atom": 2.8, "centre_eV": -4.61, "lower_mark_eV": -8.3, "upper_mark_eV": -0.8}, "P 3p": {"electrons_per_atom": 1.0, "centre_eV": -6.19, "lower_mark_eV": -7.7, "upper_mark_eV": -3.1}, "O 2p": {"electrons_per_atom": 4.9, "centre_eV": -3.98, "lower_mark_eV": -7.7, "upper_mark_eV": -1.5}}, "shares_within_0.3_eV_of_the_valence_band_top_percent": {"V 3d": 63, "O 2p": 33, "P 3p": 2, "the rest": 3}, "shares_within_0.3_eV_of_the_conduction_band_bottom_percent": {"V 3d": 73, "O 2p": 22, "P 3p": 2, "the rest": 3}, "shares_of_the_highest_filled_state_percent": {"V 3d": 58, "O 2p": 38, "P 3p": 1, "the rest": 3}, "shares_of_the_lowest_empty_state_percent": {"V 3d": 76, "O 2p": 18, "P 3p": 3, "the rest": 3}, "other_spins_edge_below_the_valence_band_top_eV": 1.02, "other_spins_edge_above_the_conduction_band_bottom_eV": 0.09, "top_and_bottom_have_opposite_spins": false}, "ground_state": {"method": "r²SCAN+U", "program": "our DFT code", "energy_above_hull_meV_per_atom": 25, "magnetic_order": "ferromagnetic", "kind_of_order_is_decided_in_this_method": false}, "notes_on_the_results": {"notes": ["The remaining notes are on the crystal's structure and ground state.", "The magnetic order is undecided, since the lowest states are too close to rank with confidence.", "The electrons with a U may settle in several states, and this is the lowest that a search found in this cell."]}, "run_times": {"this_property": ["Our DFT code, r²SCAN+U single point with density of states (34 atoms, 100 k-points, 8×8×8 k-mesh for the density of states, spin-polarised): 4.1 min on 16 vCPUs (AMD EPYC)."]}}